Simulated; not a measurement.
{"property": "adsorption energy", "adsorbate": "TiCl4", "adsorbate_name": "titanium tetrachloride", "adsorbate_formula": "Cl4Ti", "surface": "bare α-Al₂O₃(0001)", "series": ["Adsorption of compounds of Ti on bare α-Al₂O₃(0001), changing the ligands", "Adsorption of the compounds MCl4 on bare α-Al₂O₃(0001), changing the central atom M", "Adsorption of TiCl4 on bare oxides, changing the oxide", "Adsorption of TiCl4 on bare Al₂O₃, changing its form and face", "Adsorption of TiCl4 on α-Al₂O₃(0001), changing how the surface is ended"], "definition": "The energy of the slab with one adsorbate, less those of the relaxed clean slab and the free adsorbate, so that a negative one means binding. It has no zero-point, thermal or spin–orbit term.", "method": "Plane-wave PAW DFT, with a dipole correction and Gaussian smearing of 0.01 eV, extrapolated to none. r²SCAN+rVV10 relaxed the slabs at a cutoff of 570 eV with the Γ point. rev-vdW-DF2, RPBE-D3, HSE06-D3 and ωB97M-V are self-consistent single points on those structures, at 510 eV (570 for ωB97M-V). D3 is the dftd3 library's, with zero damping for RPBE and Becke–Johnson damping for HSE06. The free adsorbate is in a box, at Γ. The DFT code's cutoffs are the middle of a smooth edge, and its single points have its search for lower electronic states. The slab's runs have no spin, and that with the adsorbate was tested for a magnetic state.", "slab": "The slab was cut from the bulk crystal, with 4 Al–O₃–Al layers, of which the lowest is held. Its back is bare and relaxed. Its cell has 56 Al and 84 O, and one adsorbate on one side, which is 0.73 per nm².", "search": "The learned potential PET-MAD with D3 and another learned potential proposed poses from 208 starts and 48 further moves. DFT took a few steps in 7 trials, and went on to relax 3. The search was for the whole molecule, and didn't look for its reactions, whose products may lie much lower. Starts were put in contact, so a barrier may lie between the gas and a structure here.", "known_errors": "Against 25 measured energies of small molecules on bare MgO, TiO₂ and ZnO, r²SCAN+rVV10 passed our check. It missed them by 0.12 eV on average (20% of their mean), always binding too strongly, and changes between like cases by 0.08 eV (23%). The other methods' errors in the energies were 9% in rev-vdW-DF2, 17% in RPBE-D3, 24% in HSE06-D3 and 19% in ωB97M-V. None of those adsorbates had Cl or Ti, so this case counts as unchecked. In 76 adsorptions of molecules on silicon and, less often, its oxide and nitride, mostly weak ones, the mean differences from our values corrected to CCSD(T) were 8% (0.05 eV) for r²SCAN+rVV10, 10% for rev-vdW-DF2, 12% for ωB97M-V, 15% for RPBE-D3 and 17% for HSE06-D3. In 70 random cases, two searches that were at least as thorough as this one differed by over 0.05 eV in five (by up to 1.2 eV, or about 50%), and in a sixth only one of them found a minimum with the molecule whole. So a lower structure is missed in a few per cent or more. In 25 cases, 1.3 to 2 times the area moved the energy by 0.02 eV on average (1%), and 0.19 at most. In 27 cases on nine crystalline faces, a slab half as thick again moved it by 0.01 eV on average (1%) and 0.08 at most, but on rutile TiO₂(110) the thickness moved it by up to 0.3 eV (12%).", "doubts": ["Some of these results are doubtful; see the notes after them."], "adsorption_energy_eV": {"r²SCAN+rVV10": -3.48, "rev-vdW-DF2": -3.15, "RPBE-D3": -3.04, "HSE06-D3": -3.72, "ωB97M-V": -3.47}, "agreement": "The 5 functionals agree on the sign. They span 0.68 eV, or 20% of r²SCAN+rVV10's value.", "in_r²SCAN+rVV10": {"geometry": {"about": "A bond here is a distance within 0.4 Å of the sum of two covalent radii, or 0.3 Å with H.", "binding": "Its Ti is bonded to 3 O of the surface; 3 of its Cl are each bonded to 1 Al of the surface.", "bonds_to_the_surface": {"adsorbate Ti (which had bonds to 4 Cl) to surface O (which had bonds to 3 Al)": {"ang": [1.96, 1.96, 2.19], "bond_index_ICOBI": [0.61, 0.64, 0.36]}, "adsorbate Cl (which had bonds to 1 Ti) to surface Al (which had bonds to 3 O)": {"ang": [2.21, 2.24, 2.27], "bond_index_ICOBI": [0.66, 0.63, 0.58]}}, "height_of_its_lowest_Ti_over_the_outermost_Al_and_O_ang": 1.42, "its_most_changed_bonds_free_and_adsorbed_ang": {"Ti–Cl": [[2.172, 2.662], [2.172, 2.573], [2.172, 2.465], [2.172, 2.28]]}, "largest_move_in_the_slab_but_for_H_ang": {"Al": 0.44}, "shortest_distance_to_its_periodic_images_ang": 8.08}, "parts_of_the_energy_eV": {"straining_the_slab": 3.19, "straining_the_adsorbate": 5.22, "joining_the_two_in_those_shapes": -11.89}, "rVV10's_term_within_the_whole_eV": -0.59, "bader_charges_e": {"net_on_the_adsorbate's_atoms": -0.53, "at_its_closest_bonds_before_and_after": {"adsorbate Ti (which had bonds to 4 Cl)": [2.03, 2.18], "surface O (which had bonds to 3 Al)": [-1.71, -1.54], "adsorbate Cl (which had bonds to 1 Ti)": [-0.51, -0.74], "surface Al (which had bonds to 3 O)": [2.55, 2.56]}}, "dipole_of_the_free_adsorbate_debye": 0.0, "shift_of_the_vacuum_level_on_adsorption_eV": 0.55, "vibrations": {"about": "Harmonic and unscaled. The slab is fixed but for atoms bonded to the adsorbate (unless 6.5 or more times as heavy as their partner), so some modes are partly the slab's. The zero-point change is with all of it fixed. The adsorbed list has only modes with over 12% of their kinetic energy on the adsorbate, so it may lack the Ti–O and Al–Cl stretching against the surface, in which mostly the slab's lighter atom moves. Modes against the surface are rough, and those under 100 cm⁻¹ aren't listed.", "free_per_cm": [505, 502, 502, 384, 133, 133, 133, 113, 113], "adsorbed_per_cm": [423, 405, 389, 364, 351, 345, 257, 249, 246, 228, 205, 201, 197, 175, 144, 127, 101], "change_of_zero_point_energy_on_adsorption_eV": 0.05}, "other_relaxed_structures": [{"binding": "It is split into Cl3Ti (bonded to the surface's Al and O) and Cl (bonded to the surface's Al). Within the adsorbate 1 Ti–Cl bond opened. Within the slab 1 Al–O bond opened.", "energy_from_the_same_zero_eV": -3.33}], "structure": {"about": "In Å, from the slab's nearest atom, with z along the outward normal.", "cell_ang": [[12.576, 0.0, 0.0], [-6.288, 10.891, 0.0], [0.0, 0.0, 28.0]], "adsorbate": ["Ti 0.45 -1.25 1.44", "Cl -1.77 -0.44 2.44", "Cl 1.02 0.61 2.63", "Cl 2.83 -1.76 2.52", "Cl -0.14 -3.36 2.57"], "nearest_atoms_of_the_slab": ["O 0.00 0.00 0.00", "O 1.65 -1.86 0.01", "O -0.78 -2.33 -0.02", "Al 3.16 -0.93 0.49", "Al -1.64 0.64 0.48", "Al -0.58 -4.04 0.45", "O -2.77 -0.41 -0.23", "Al 0.28 -1.45 -1.45", "O 0.95 -4.58 -0.11", "O 4.61 -1.52 -0.11", "O 2.74 0.64 -0.08", "O 0.82 2.64 -0.04", "O 3.60 -3.91 -0.06", "Al 1.23 1.13 -0.93", "O -1.85 -5.07 -0.04", "O -1.77 2.25 -0.04", "Al 2.10 -3.51 -0.95", "Al -2.38 -1.95 -0.96"]}}, "orbital_levels_from_the_vacuum_eV": {"about": "A thin slab's edges differ from a thick crystal's, and may be those of either face. An empty level within 1.2 eV of the vacuum is left out.", "r²SCAN+rVV10": {"clean_slab_over_the_whole_zone": {"highest_filled": -6.63, "lowest_empty": -1.29}, "free_adsorbate": {"highest_filled": -8.6, "lowest_empty": -4.53}, "with_the_adsorbate_on_the_mesh": {"highest_filled": -6.99, "lowest_empty": -5.05, "shares_of_those_on_the_adsorbate": [0.34, 0.88]}}, "HSE06": {"clean_slab_over_the_whole_zone": {"highest_filled": -7.37}, "free_adsorbate": {"highest_filled": -9.23, "lowest_empty": -4.11}, "with_the_adsorbate_on_the_mesh": {"highest_filled": -7.69, "lowest_empty": -4.57, "shares_of_those_on_the_adsorbate": [0.61, 0.89]}}}, "notes_on_the_results": {"doubts": ["It counts as whole, but has 2 Ti–Cl bonds stretched by over 18%, and so has gone part of the way to a reaction."]}, "runs_below": "They are those on the slab with its adsorbate, and any that ran out of memory. The references' had like inputs, and are left out with their warnings. The first steps were stopped after six on purpose, which the DFT code can call a failure.", "run_times": ["relaxations with a learned potential, and not DFT (145 atoms): 22 s on one shared H100.", "search for poses with the learned potential PET-MAD-S 1.6.0 and D3 (145 atoms): 929 s on 16 vCPUs (Intel Xeon).", "r²SCAN+rVV10 first steps from several poses in the DFT code, 2 runs (145 atoms): 194 to 248 s each on 8 vCPUs (AMD EPYC).", "r²SCAN+rVV10 relaxation, 3 runs (145 atoms): 52 to 137 s each on 8 vCPUs (AMD EPYC).", "r²SCAN+rVV10 forces at displaced structures, for vibrations, in the DFT code (145 atoms): 2,343 s on 8 vCPUs (AMD EPYC).", "r²SCAN+rVV10 single point, 2 runs (145 atoms): 159 to 303 s each on 8 vCPUs (AMD EPYC).", "rev-vdW-DF2 and RPBE single points (145 atoms): 41 s on 8 vCPUs (AMD EPYC).", "HSE06 single point (145 atoms): 14 s on one H200.", "ωB97M-V single point (145 atoms): 22 s on one H200."]}